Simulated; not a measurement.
{"formula": "Y2ZnTiO6", "space_group": "R3", "property": "spin–orbit splittings at the band edges", "method": {"name": "r²SCAN with spin–orbit coupling", "program": "dft", "known_error": "In our tests on 11 semiconductors with no atom heavier than tellurium, r²SCAN's split-off energies were typically 5% under the measured ones (in Carrier and Wei, arXiv:cond-mat/0403409), while its gaps are usually too narrow, and its spin splittings have had only one test against measurement (Sakano et al., arXiv:1205.3005)."}, "notes": ["The bands, and so the gap, were made self-consistent with spin–orbit coupling, with no atom moved.", "Coordinates of k are in the reciprocal axes of the conventional cell.", "The remaining notes are on the crystal's structure and ground state.", "In a wide-gap oxide of Ti, V, Nb, Ta, Mo or W, the gap in r²SCAN is typically 0 to 15% below the measured edge of absorption, by our tests."], "structure": {"cell": {"a": 5.457, "c": 13.905}, "sites": [["Y", "3a", 0, 0, 0], ["Y", "3a", 0, 0, 0.5003], ["Zn", "3a", 0, 0, 0.2301], ["Ti", "3a", 0, 0, 0.7218], ["O", "9b", 0.0012, 0.3974, 0.4528], ["O", "9b", 0.0718, 0.7078, 0.2906]], "relaxed_in": "r²SCAN", "starting_structure": "a calculated one from the Alexandria database"}, "values": {"r²SCAN_gap_without_the_coupling_eV": 3.82, "r²SCAN_gap_with_the_coupling_eV": 3.81, "valence_top_at": "near k = (0.48, −0.06, 0.44)", "conduction_bottom_at": "near k = (0.5, −0.47, 1.02)", "valence_spin_splitting_meV": 6, "valence_spin_splitting_coefficient_α_eV_Å": "under 0.05", "conduction_spin_splitting_meV": 2, "conduction_spin_splitting_coefficient_α_eV_Å": "under 0.05"}, "ground_state": {"method": "r²SCAN", "program": "dft", "energy_above_hull_meV_per_atom": 67, "magnetic_order": "none"}, "notes_on_the_results": {"notes": ["Without the coupling, neither edge is a threefold level that lies clear of the other bands, so no split-off energy is given.", "Spins at the valence edge: the band's two branches lie 6.3 meV apart. The edge lies 0.096 Å⁻¹ from the zone-boundary point k = (0.5, 0, 0.5), where time reversal makes them meet, and 2.2 meV higher than the band there. Near that point they have no splitting that is linear in k, or one with a coefficient under 0.05 eV Å. The fit gives about 0.041, which is too small to be resolved here.", "Spins at the conduction edge: the band's two branches lie 1.6 meV apart. The edge lies 0.045 Å⁻¹ from the zone-boundary point k = (0, 0.5, 1), where time reversal makes them meet, and under 1 meV lower than the band there. Near that point they have no splitting that is linear in k, or one with a coefficient under 0.05 eV Å. The fit gives about 0.025, which is too small to be resolved here."]}, "run_times": {"this_property": ["r²SCAN+SOC single point with band energies (10 atoms, 98 k-points, with a search for the band edges over many further k-points): 15 s on 16 vCPUs (AMD EPYC)."]}}